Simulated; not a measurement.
{"formula": "Sn5TeS4", "space_group": "C2/m", "property": "relaxed structure and formation energy", "method": {"name": "r²SCAN+rVV10", "program": "our DFT code"}, "notes": ["A learned potential took the relaxation's first steps, and DFT finished it. No distortion of lower symmetry was looked for, except any that an order of spins or orbitals brings, so the crystal may be unstable against one.", "The values with spin–orbit coupling rest on a further run, with no atom moved. All the others leave it out. In our tests on six compounds, our DFT code and VASP differed by 0.01 eV per atom on average in the coupling's effect on the formation energy.", "The hull is built from a list of measured and predicted phases of these elements, in the same method. Most of those were relaxed by a learned potential and then loosely by DFT, which in a few left the potential's cell as it was.", "A label such as Sn1 counts that element's sites, in the structure's order.", "The formation energy is relative to grey Sn, trigonal Te and orthorhombic S₈.", "Our list of phases has no other structure of this formula, so none was compared."], "caution": "Some of these results are doubtful; see the notes after them.", "structure": {"cell": {"a": 13.738, "b": 4.16, "c": 10.277, "beta": 119.19}, "sites": [["Sn", "2a", 0, 0, 0], ["Sn", "4i", 0.2042, 0, 0.813], ["Sn", "4i", 0.3915, 0, 0.6186], ["Te", "2c", 0, 0, 0.5], ["S", "4i", 0.2033, 0, 0.2788], ["S", "4i", 0.4175, 0, 0.1174]], "relaxed_in": "r²SCAN+rVV10", "before_relaxation": {"source": "a calculated one from the Alexandria database", "space_group": "C2/m", "cell": {"a": 13.901, "b": 4.206, "c": 10.373, "beta": 119.35}, "sites": [["Sn", "2a", 0, 0, 0], ["Sn", "4i", 0.2065, 0, 0.8129], ["Sn", "4i", 0.3935, 0, 0.6187], ["Te", "2c", 0, 0, 0.5], ["S", "4i", 0.203, 0, 0.2841], ["S", "4i", 0.412, 0, 0.1118]]}}, "values": {"formation_energy_eV_per_atom": -0.384, "energy_above_hull_meV_per_atom": 90, "cohesive_energy_eV_per_atom": 3.6, "band_gap_eV": 0.0, "states_at_fermi_level_per_eV_per_atom": 0.003, "unenhanced_sommerfeld_coefficient_mJ_per_K2_per_mol_of_atoms": 0.008, "density_g_per_cm3": 5.5, "volume_Å3_per_atom": 25.63, "magnetic_order": "none", "formation_energy_with_spin_orbit_eV_per_atom": -0.372, "band_gap_with_spin_orbit_eV": 0.0, "states_at_fermi_level_with_spin_orbit_per_eV_per_atom": 0.002, "dimensions_of_bonding": 3, "is_polar": false, "nearest_neighbours_Å": {"Sn–S": 2.7, "Sn–Te": 3.07}, "neighbours": {"Sn1": "6 S (2 at 2.86 and 4 at 2.90 Å) [SnS₆ octahedron]", "Sn2": "5 S (2 at 2.83, 2 at 2.97 and 1 at 3.07 Å) and 1 Te at 3.07 Å [SnS₅Te octahedron, angles 85 to 97°]", "Sn3": "4 S (1 at 2.70, 2 at 2.91 and 1 at 3.17 Å) and 2 Te at 3.13 Å [SnS₄Te₂ octahedron, uneven bonds, angles 82 to 97°]", "Te": "6 Sn (2 at 3.07 and 4 at 3.13 Å)", "S1": "6 Sn at 2.83 to 3.17 Å", "S2": "6 Sn at 2.70 to 3.07 Å"}, "shortest_distances_of_other_pairs_Å": {"Sn–Sn": 3.95}, "lowest_mixture_of_other_formulas": [{"formula": "SnS", "space_group": "Pnma", "share_of_atoms": 0.8, "formation_energy_eV_per_atom": -0.522, "structure_is_from": "the Materials Project"}, {"formula": "SnTe", "space_group": "Fm-3m", "share_of_atoms": 0.2, "formation_energy_eV_per_atom": -0.283, "structure_is_from": "the Materials Project"}], "energy_above_that_mixture_meV_per_atom": 90}, "notes_on_the_results": {"notes": ["The states at the Fermi level are averaged over about 0.1 eV. The mesh of k-points doesn't resolve so few, so they and the Sommerfeld coefficient are only rough.", "Through its 6 S, Sn1 shares edges with 12 Sn, and corners with 6 Sn (Sn–S–Sn 167 to 170°). Through its 1 Te and 5 S, Sn2 shares edges with 12 Sn, and corners with 6 Sn (Sn–S/Te–Sn 170 to 180°). Through its 2 Te and 4 S, Sn3 shares edges with 12 Sn, and corners with 6 Sn (Sn–S/Te–Sn 167 to 180°).", "No moments survive from a start with parallel spins.", "Any gap is under 0.05 eV, as the valence and conduction bands touch or nearly do.", "With spin–orbit coupling any gap is at most 0.02 eV.", "Its bands, in r²SCAN+rVV10, touch or overlap only slightly, and that functional can close a real gap."], "on_the_method": {"known_error": "On compounds with a large volume per atom in our tests, it missed measured formation enthalpies by 0.06 eV per atom and volumes by 1.7% on average. Its competing phases and elements may have used any of our builds. Put on one zero, their energies agreed within 0.13 meV per atom in nine of ten, but about one magnetic run in fifty ended in another state."}}, "run_times": {"relaxation_and_ground_state": ["The learned potential PET-MAD, first guess at the structure, which DFT may not use (10 atoms): 17 s on 4 vCPUs (Intel Xeon).", "Our DFT code, r²SCAN+rVV10 single point (10 atoms, 36 k-points, spin-polarised): 13 s on 4 vCPUs (AMD EPYC).", "Our DFT code, r²SCAN+rVV10 relaxation, 2 runs (10 atoms): 11 s (144 k-points, 5 steps) and 14 s (81 k-points, 9 steps) on 16 vCPUs (AMD EPYC).", "Our DFT code, r²SCAN+rVV10 single point with band energies, 3 runs (10 atoms, 108 k-points): from 7 s (bands at 40 k-points) to 10 s (bands at 157 k-points) on 16 vCPUs (AMD EPYC), summing to 25 s.", "Our DFT code, r²SCAN+rVV10 single point with density of states (10 atoms, 108 k-points, 864-point k-mesh for the density of states): 16 s on 16 vCPUs (AMD EPYC).", "Our DFT code, r²SCAN+rVV10+SOC single point with density of states (10 atoms, 108 k-points, 864-point k-mesh for the density of states): 3.3 min on 16 vCPUs (AMD EPYC).", "Our DFT code, r²SCAN+rVV10+SOC single point with band energies, 2 runs (10 atoms, 108 k-points): 17 s (bands at 10 k-points) and 39 s (with a search for the band edges over many further k-points) on 16 vCPUs (AMD EPYC).", "Together these used 88 vCPU-minutes."]}}